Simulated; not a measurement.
{"formula": "Ag4OF2", "space_group": "I4/mmm", "property": "orbital make-up of the electronic states", "method": {"name": "r²SCAN, with Löwdin's projections of the states", "program": "our DFT code", "known_error": "In our tests on 61 crystals, our DFT code and VASP agreed within 0.05 eV on a centre and 1 point on a share nine times in ten, but another choice of orbitals often changes a share by 10 to 60% of itself, and typically moves a centre by 0.1 eV, or by 0.3 for an early metal's d and 0.7 for a metal's p."}, "notes": ["Our DFT code projects the states on free atoms' orbitals, made orthogonal by Löwdin's method, and our own script averages over energy, so counts and shares are approximate.", "A shell's centre is the mean energy of the middle 80% of its filled states, over all its element's atoms, and its marks are the means around their 10% and 90% points. Its count includes its share of the bonds, so a formally empty shell has one too.", "What a shell has below the lowest energy that is counted, as in the 2s bands of N, O and F, is left out, so its count can be short.", "Energies are from the Fermi level, and states are counted down to −12 eV. A shell may have gaps between its marks, so its centre is a mean and needn't be a level. Weight in a distant band can pull a mark far out, and the centre too.", "Densities of states are of both spins, and are converged to about 5%, except beside narrow peaks and in dips. Those at the Fermi level are averaged over about 0.1 eV, so beside a steep edge they take in its tail.", "The rest of the states lies in shells that aren't named, such as most elements' outer s, or in no orbital, as between the atoms. Most metals' empty p shells aren't projected on, so their neighbours' counts and shares take in part of that weight.", "The remaining notes are on the crystal's structure and ground state.", "r²SCAN puts Cu's and Ag's filled d levels too high, so such a compound's gap is typically 1 to 2 eV too narrow, and can close."], "values": {"filled_shells": {"Ag 4d": {"electrons_per_atom": 9.8, "centre_eV": -2.92, "lower_mark_eV": -4.9, "upper_mark_eV": -1.6}, "O 2p": {"electrons_per_atom": 5.1, "centre_eV": -4.49, "lower_mark_eV": -6.5, "upper_mark_eV": -0.8}, "F 2p": {"electrons_per_atom": 5.7, "centre_eV": -4.39, "lower_mark_eV": -5.7, "upper_mark_eV": -2.0}}, "states_at_the_fermi_level_per_eV_per_atom": 0.097, "mean_states_per_eV_per_atom_in_ranges_from_the_fermi_level": {"−1.5 to 0 eV": 0.48, "−0.3 to 0 eV": 0.22, "0 to 0.3 eV": 0.038, "0 to 1.5 eV": 0.066}, "shares_at_the_fermi_level_percent": {"Ag 4d": 49, "O 2p": 24, "F 2p": 9, "the rest": 19}, "states_at_the_fermi_level_per_eV_per_atom_of_its_element": {"Ag 4d": 0.082, "O 2p": 0.16, "F 2p": 0.029}}, "structure": {"cell": {"a": 4.446, "c": 11.462}, "sites": [["Ag", "4c", 0, 0.5, 0], ["Ag", "4e", 0, 0, 0.1879], ["O", "2a", 0, 0, 0], ["F", "4e", 0, 0, 0.3698]], "relaxed_in": "r²SCAN", "starting_structure": "a calculated one from the Alexandria database"}, "ground_state": {"method": "r²SCAN", "program": "our DFT code", "energy_above_hull_meV_per_atom": 86, "magnetic_order": "none"}, "notes_on_the_results": {"notes": ["Within 1.5 eV of the Fermi level the density of states, per eV and atom and averaged over about 0.1 eV, is highest (0.84) at −0.90 eV. Within 1.5 eV of the Fermi level it is lowest (0.031) at +0.20 eV."]}, "run_times": {"this_property": ["Our DFT code, r²SCAN single point with density of states (7 atoms, 9×9×9 k-mesh, 16×16×16 k-mesh for the density of states): 11 s on 16 vCPUs (AMD EPYC)."]}}